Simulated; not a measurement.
{"material": "amorphous La₈₂Al₁₈ oxynitride with 22% N", "family": "amorphous high-κ oxides", "design": {"base": "La", "second": "Al", "second_percent": 18, "third": null, "third_percent": 0, "fourth": null, "fourth_percent": 0, "nitrogen": 22}, "nominal_atomic_percent": {"Al": 7.66, "La": 34.87, "N": 12.64, "O": 44.83}, "method": "One cell of this glass, which learned potentials quenched from the melt and DFT then relaxed. One cell's values scatter about the glass's. Springs kept the hot anions from pairing. So fast a quench leaves more disorder than a real glass has, and the composition may really crystallise or unmix. VASP then calculated the cells in r²SCAN+rVV10 at one k-point, without spin. A cell counts as relaxed if no force is over 0.15 eV/Å. A learned potential proposes how the ions follow a strain or a field, and directions in which it slides are pinned. That can leave one cell's modulus a fifth too high. The moduli are Voigt's averages, an upper bound. Neighbours are counted within 1.32 times the cation's usual distance to its three nearest anions, and their means are over the cations. The mean bond length averages each kind of bond's median. The formation energy is from the elements' crystals and molecules, whose runs had their own cutoff and k-meshes, with no correction. The electrons' responses are plain r²SCAN's. The spectrum is of independent electrons on a finer mesh, with the empty bands raised by HSE06's shift. Tauc's line is fitted where α is 30,000 to 200,000 per cm, and no gap is given where it ends well below the cells' lowest transitions. The index is at 633 nm, from ε∞ in a finite field, with that spectrum's dispersion.", "check_against_measurements": {"summary": "Against measurements on dense films and bulk glasses of oxides and oxynitrides, this method's mean error, and its root-mean-square error in a change, were: density 1% low and 5% (45 cases); Young's modulus 18% low and 21% (29 cases); index 1% high and 3% (34 cases); dielectric constant κ 3% low and 37% (76 cases); Tauc gap 13% low and 23% (31 cases, and 1 with no value). Over amorphous materials of all sorts, they were 1% high and 2% for 50 bond lengths, and 1% high and 13% for 53 coordination numbers. No formation energy or thermal conductivity was compared.", "properties": {"density": {"bar": "met", "least_change_taken_as_resolved": "12%"}, "Young's modulus": {"bar": "missed, with an error in a change of 21% (23% among films), against a bar of 11% and 64% for predicting no change", "least_change_taken_as_resolved": "26%"}, "refractive index": {"bar": "missed, with an error in a change of 4.1% among films, against a bar of 3.5% and 19% for predicting no change", "least_change_taken_as_resolved": "7%"}, "dielectric constant κ": {"bar": "missed, with an error in a change of 37% (45% among films), against a bar of 15% and 90% for predicting no change", "least_change_taken_as_resolved": "57%"}, "Tauc gap": {"bar": "missed, with an error in a change of 23%, against a bar of 9% and 39% for predicting no change", "least_change_taken_as_resolved": "26%"}, "mean bond length": {"bar": "missed, with an error in a change of 2.7% among films, against a bar of 2% and 22% for predicting no change", "least_change_taken_as_resolved": "4%"}, "mean coordination number": {"bar": "missed, with an error in a change of 13% (15% among films), against a bar of 10% and 69% for predicting no change", "least_change_taken_as_resolved": "17%"}}}, "known_limit": "In the comparison with measurements, five of nine films with much La or Zr had a calculated κ of 1.6 to 1.8 times the measured one, though two of LaLuO₃ had a third too little. So a rise in κ that comes from adding either may not be real.", "atoms_in_the_cell": {"Al": 7, "La": 35, "N": 12, "O": 45}, "density_g_per_cm3": 5.946, "youngs_modulus_gpa": 96.111, "mean_coordination": 5.857, "mean_bond_length_angstrom": 2.41, "formation_energy_ev_per_atom": -3.114, "bulk_modulus_gpa": 92.611, "shear_modulus_gpa": 36.213, "failures": [], "structure_from_the_learned_potential": {"cubic_cell_side_angstrom": 11.842, "positions_angstrom": {"Al": [[3.709, 8.603, 10.092], [2.514, 4.161, 1.775], [6.01, 7.93, 3.288], [1.093, 8.434, 11.121], [0.237, 3.315, 3.918], [2.273, 2.169, 8.964], [7.645, 10.632, 2.462]], "La": [[8.471, 2.559, 4.526], [4.984, 11.32, 11.071], [0.989, 6.474, 3.262], [10.533, 6.13, 6.148], [8.631, 11.745, 11.263], [7.131, 8.367, 0.194], [6.822, 8.828, 8.509], [5.154, 4.68, 3.302], [4.849, 5.546, 8.968], [6.123, 1.498, 2.146], [1.1, 11.83, 11.131], [2.485, 1.124, 2.737], [9.176, 9.413, 4.993], [4.157, 6.456, 0.362], [7.065, 5.278, 6.433], [10.67, 8.538, 1.484], [7.396, 0.634, 7.786], [4.035, 7.219, 5.627], [4.032, 2.809, 11.26], [11.835, 1.003, 6.048], [10.453, 2.392, 8.978], [2.749, 9.468, 1.802], [7.799, 3.437, 11.318], [4.478, 2.213, 6.078], [1.095, 9.594, 5.113], [9.586, 6.61, 10.029], [1.748, 4.177, 6.552], [4.891, 10.633, 4.776], [10.277, 10.267, 8.347], [1.245, 5.201, 10.0], [11.342, 3.026, 0.471], [1.148, 8.017, 8.04], [3.093, 11.125, 7.982], [8.329, 5.918, 2.796], [10.501, 0.289, 2.528]], "N": [[0.529, 1.077, 1.262], [3.228, 0.849, 9.898], [10.045, 4.25, 10.605], [2.998, 3.875, 8.815], [3.16, 6.898, 9.685], [7.215, 3.612, 2.72], [7.011, 9.423, 3.695], [11.792, 7.536, 10.027], [10.711, 2.16, 4.005], [3.893, 2.984, 1.937], [9.188, 10.23, 1.526], [6.168, 6.857, 1.784]], "O": [[0.798, 8.724, 2.989], [4.314, 4.645, 5.649], [10.653, 0.011, 10.07], [8.795, 4.902, 4.998], [8.196, 1.959, 9.595], [9.037, 6.979, 0.67], [0.504, 9.757, 0.319], [3.242, 11.553, 0.91], [3.091, 5.668, 2.548], [6.311, 7.26, 10.233], [10.965, 10.891, 4.584], [9.789, 0.666, 7.299], [2.278, 1.547, 7.262], [4.381, 8.835, 11.751], [5.136, 0.083, 6.815], [3.363, 9.386, 6.292], [2.367, 4.521, 0.075], [10.055, 7.381, 3.746], [0.542, 5.803, 7.738], [4.758, 1.06, 4.097], [4.319, 8.447, 3.599], [0.796, 2.405, 10.065], [0.84, 3.982, 2.342], [2.119, 9.469, 9.997], [10.907, 8.448, 6.641], [8.797, 8.947, 9.903], [8.231, 10.116, 7.026], [6.793, 2.756, 6.433], [1.908, 7.49, 0.559], [6.356, 6.579, 4.491], [5.667, 7.031, 7.288], [7.958, 0.369, 3.328], [4.681, 9.709, 9.151], [6.538, 10.977, 1.098], [0.16, 4.873, 4.757], [11.629, 3.046, 7.088], [2.643, 10.878, 3.855], [0.746, 10.647, 7.384], [1.697, 7.181, 5.388], [1.657, 2.513, 4.667], [5.504, 4.564, 10.979], [8.726, 6.198, 7.724], [6.074, 1.677, 11.678], [6.999, 11.157, 9.669], [9.302, 1.841, 0.633]]}}, "structure_relaxed_by_dft": {"cubic_cell_side_angstrom": 11.837, "positions_angstrom": {"Al": [[3.722, 8.579, 10.084], [2.505, 4.168, 1.783], [6.006, 7.915, 3.284], [1.099, 8.438, 11.127], [0.229, 3.324, 3.904], [2.27, 2.166, 8.947], [7.639, 10.632, 2.461]], "La": [[8.476, 2.549, 4.548], [4.98, 11.299, 11.059], [0.991, 6.471, 3.276], [10.514, 6.147, 6.134], [8.631, 11.697, 11.245], [7.139, 8.375, 0.211], [6.832, 8.82, 8.507], [5.13, 4.67, 3.349], [4.825, 5.531, 8.929], [6.107, 1.505, 2.141], [1.123, 11.815, 11.128], [2.49, 1.13, 2.749], [9.175, 9.429, 4.952], [4.208, 6.422, 0.37], [7.052, 5.281, 6.433], [10.67, 8.547, 1.491], [7.393, 0.629, 7.763], [4.039, 7.234, 5.637], [4.003, 2.798, 11.259], [11.827, 1.013, 6.037], [10.443, 2.38, 8.988], [2.757, 9.453, 1.802], [7.782, 3.407, 11.304], [4.46, 2.213, 6.095], [1.096, 9.576, 5.12], [9.588, 6.614, 10.014], [1.731, 4.212, 6.544], [4.887, 10.641, 4.759], [10.28, 10.255, 8.318], [1.25, 5.211, 10.006], [11.362, 3.028, 0.449], [1.15, 8.007, 8.055], [3.099, 11.114, 7.969], [8.331, 5.892, 2.781], [10.512, 0.31, 2.503]], "N": [[0.555, 1.096, 1.247], [3.238, 0.847, 9.872], [10.013, 4.259, 10.636], [2.978, 3.878, 8.808], [3.146, 6.889, 9.622], [7.166, 3.602, 2.773], [7.003, 9.406, 3.667], [11.786, 7.551, 10.03], [10.699, 2.162, 3.989], [3.89, 2.989, 1.933], [9.2, 10.232, 1.561], [6.174, 6.827, 1.79]], "O": [[0.806, 8.709, 2.997], [4.316, 4.675, 5.738], [10.663, 0.013, 10.055], [8.782, 4.89, 5.016], [8.173, 1.947, 9.572], [9.047, 6.987, 0.682], [0.53, 9.755, 0.34], [3.27, 11.554, 0.927], [3.092, 5.663, 2.56], [6.313, 7.25, 10.249], [10.978, 10.901, 4.561], [9.783, 0.688, 7.274], [2.272, 1.549, 7.249], [4.396, 8.815, 11.744], [5.125, 0.082, 6.795], [3.369, 9.404, 6.266], [2.357, 4.512, 0.081], [10.057, 7.363, 3.747], [0.511, 5.811, 7.742], [4.744, 1.068, 4.097], [4.316, 8.431, 3.584], [0.807, 2.396, 10.056], [0.824, 4.005, 2.338], [2.143, 9.468, 10.022], [10.905, 8.469, 6.625], [8.815, 8.962, 9.925], [8.222, 10.107, 6.992], [6.772, 2.747, 6.435], [1.924, 7.468, 0.538], [6.347, 6.582, 4.492], [5.673, 7.064, 7.284], [7.932, 0.353, 3.351], [4.679, 9.688, 9.137], [6.564, 10.95, 1.069], [0.128, 4.867, 4.752], [11.612, 3.046, 7.102], [2.64, 10.874, 3.844], [0.748, 10.665, 7.383], [1.697, 7.142, 5.411], [1.649, 2.532, 4.66], [5.475, 4.548, 10.955], [8.708, 6.231, 7.725], [6.042, 1.657, 11.661], [7.0, 11.137, 9.648], [9.298, 1.815, 0.622]]}}, "run_times": ["melt and quench on the learned potential PET-MAD-S 1.6 (with VASP's single points, to correct its pressure), 6 runs (99 to 101 atoms): 5,460 to 7,966 s each on 4 vCPUs (AMD EPYC).", "r²SCAN+rVV10 relaxation in VASP, 6 runs (99 to 101 atoms): 488 to 1,892 s each on 16 vCPUs (AMD EPYC, Intel Xeon).", "r²SCAN response to a field in VASP, 4 runs (99 to 101 atoms): 3,264 to 10,540 s each on 16 vCPUs (AMD EPYC).", "r²SCAN response to a field in VASP (again, by damped steps, as the Born charges had missed their sum rule) (101 atoms): 3,063 s on 16 vCPUs (Intel Xeon).", "r²SCAN+rVV10 force constants in VASP, 4 runs (99 to 101 atoms): 1,080 to 3,743 s each on 16 vCPUs (AMD EPYC, Intel Xeon).", "r²SCAN+rVV10 elastic constants in VASP, 6 runs (99 to 101 atoms): 2,019 to 7,042 s each on 16 vCPUs (AMD EPYC).", "HSE06 levels in VASP, 4 runs (99 to 101 atoms): 434 to 574 s each on 16 vCPUs (AMD EPYC, Intel Xeon).", "r²SCAN optical spectrum in VASP, 4 runs (99 to 101 atoms): 1,564 to 2,718 s each on 16 vCPUs (AMD EPYC)."]}